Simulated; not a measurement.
{"material": "amorphous SiO₂/largely crystalline HfO₂ with an oxide layer of 50% B and 50% Mg", "family": "dipole layers between amorphous silica and largely crystalline hafnia", "design": {"dopant": "Mg", "codopant": "B", "share": 50}, "added_cations_1e14_per_cm2": {"B": 3.63, "Mg": 3.63}, "method": "Learned potentials made this structure. NEP89 quenched the two films, and PET-MAD relaxed them, and then, with every mass set to 25 u, melted the middle of the stack at 5000 K, held it at 3200 K for 4.5 ps, cooled it to 1400 K in 9 ps and then to 100 K, and relaxed it. r²SCAN at 500 eV (PAW, Γ point, dipole correction) then relaxed it for up to 12 steps, towards 0.12 eV/Å. Atoms tagged 0 stayed where the potentials put them, and those tagged 2 moved as one body. The undoped stacks' and crystalline oxides' values were calculated beforehand in the DFT code, with the same PAW files. A threshold shift is the vacuum step of a blank, which is the same stack with a layer of HfO₂, less this stack's.", "check_against_measurements": "This method missed its check: for six elements, differences between mean shifts were 0.32 V off, where 0.25 was allowed and predicting no change gives 0.44. That supports a large change's direction, and not its size. The other quantities are unchecked.", "limits": "There is no silicon channel, gate metal or fixed charge, and the layer was put at the interface by hand. The potentials have no explicit long-range electrostatics. PET-MAD's energies favour large dipoles more than r²SCAN's do, so it probably exaggerates differences between layers. The slab's free faces can set its gap. The melt's height is fixed by an assumed volume for each oxide, which the added thickness mostly repeats.", "note": "This is one small glass. Its step scatters from glass to glass by 0.6 to 1.2 V, depending on the layer, so only the mean of many is a prediction. A state's shares are as the DFT code divides it among the atoms, and another division would give other shares.", "zero_of_the_shifts": "The blank only adds HfO₂ to HfO₂, which should shift nothing, yet its vacuum step lies 0.26 ± 0.05 V from that of the stack with no layer, for an unknown cause. So the zero of these shifts is unsure by about that much, and those from the blank were mostly more negative than the measured ones. This layer's mean shift is negative from the blank and positive from the stack with no layer, so the calculation doesn't show which way it moves a threshold.", "threshold_shift_of_all_cells_V": {"mean": -0.23, "standard_error": 0.079, "cells": 127, "mean_from_the_stack_with_no_layer": 0.039}, "r2SCAN": {"vacuum_step_hafnia_less_silica_eV": -2.019, "slab_gap_eV": 3.698, "highest_filled_state_shares": {"Si": 0.04, "O": 0.95, "Hf": 0.0, "B": 0.0, "Mg": 0.01}, "lowest_empty_state_shares": {"Si": 0.0, "O": 0.38, "Hf": 0.61, "B": 0.0, "Mg": 0.01}, "threshold_shift_V": -0.003, "largest_force_left_eV_per_angstrom": 0.218, "dopants": {"B": {"effective_coordination_number": 2.85, "oxygen_bond_angstrom": 1.365, "share_of_its_oxygens_on_Si": 0.25, "share_of_its_oxygens_on_Hf": 0.58}, "Mg": {"effective_coordination_number": 4.09, "oxygen_bond_angstrom": 1.987, "share_of_its_oxygens_on_Si": 0.29, "share_of_its_oxygens_on_Hf": 0.65}}, "Si_O_Si_bridges": 44, "oxygens_on_one_Si": 8, "O_O_bonds": 0}, "structure_from_the_learned_potentials": {"cell_angstrom": [10.5, 10.5, 29.0], "elements": "Si O Si O Si O Si Si O O O Si O Si O O O Si O O O O Si O Si O O O O Si O O O O O O Si Si Si Si Si O O O O O Si O O O O O O O O O Si O O O Si Si O O O Si O Si O O Si Si O O Hf Hf O O Hf O Hf O O O O Hf Hf O Hf O Hf O O Hf O O O O O Hf O Hf O O O O Hf O O O O Hf O O Hf O O Hf Hf O O Hf O Hf Hf O Hf O O O Hf O O O Hf O O O O O O Hf Hf O B Mg O Mg B O B O B O O Mg O O Mg O O O", "tags": "010100001111110111111101100110010010111010000111100000100001010011010010121221122121122112221112211121211111221211112211122212121221221222121222111111111111111111", "positions_angstrom": [[3.743, 9.258, 7.562], [4.91, 4.106, 11.012], [0.996, 9.025, 6.72], [3.534, 1.727, 11.137], [5.669, 6.847, 7.728], [3.729, 0.395, 7.775], [1.188, 6.043, 6.401], [9.689, 3.949, 6.169], [9.392, 9.161, 12.696], [4.418, 7.636, 11.133], [8.767, 7.958, 14.962], [6.507, 0.65, 10.202], [9.746, 9.704, 10.205], [1.688, 4.47, 11.029], [6.398, 7.084, 9.153], [0.032, 2.149, 14.265], [2.614, 2.615, 14.375], [9.618, 0.968, 14.923], [0.283, 4.783, 10.277], [7.535, 10.378, 11.265], [10.475, 9.968, 14.884], [1.416, 0.672, 9.904], [3.985, 4.706, 6.522], [5.34, 0.758, 13.987], [1.367, 2.355, 13.384], [5.349, 4.508, 5.596], [6.988, 3.467, 7.43], [6.098, 1.841, 11.151], [5.34, 9.968, 9.936], [10.188, 5.199, 8.835], [9.614, 4.097, 7.796], [1.509, 0.955, 12.564], [8.946, 6.193, 9.119], [3.477, 3.138, 6.76], [2.531, 5.759, 11.56], [4.702, 2.614, 8.842], [6.002, 4.752, 11.98], [8.673, 9.238, 11.279], [4.059, 2.98, 10.27], [4.295, 1.884, 7.458], [9.948, 8.619, 14.08], [2.595, 9.152, 6.412], [4.532, 5.652, 7.772], [8.241, 4.316, 5.464], [0.747, 9.041, 8.331], [2.625, 3.722, 9.95], [3.752, 6.625, 12.215], [8.062, 7.799, 10.983], [3.022, 7.372, 13.459], [8.18, 1.117, 6.426], [0.695, 7.567, 6.053], [9.844, 1.242, 8.435], [0.072, 10.287, 6.232], [0.232, 5.026, 5.583], [3.044, 9.714, 11.352], [2.716, 5.594, 5.997], [6.854, 4.629, 6.278], [5.634, 1.477, 6.645], [7.288, 1.22, 8.836], [8.197, 0.96, 14.247], [9.772, 1.103, 6.784], [2.351, 0.654, 11.229], [5.046, 8.304, 7.225], [3.22, 8.6, 8.955], [7.181, 5.386, 11.062], [7.656, 6.564, 10.046], [6.85, 6.189, 6.788], [0.196, 10.424, 9.16], [0.929, 5.877, 8.012], [10.278, 2.436, 5.985], [4.063, 8.992, 10.326], [7.044, 1.832, 7.34], [9.636, 6.085, 17.132], [3.033, 3.133, 21.523], [3.458, 3.172, 19.015], [1.784, 6.625, 23.11], [5.887, 4.88, 23.534], [5.575, 3.816, 15.214], [5.224, 8.4, 17.077], [0.637, 4.876, 23.536], [1.784, 3.127, 23.11], [1.332, 0.281, 18.195], [8.282, 3.127, 21.524], [6.899, 0.971, 19.21], [1.621, 8.321, 19.597], [9.696, 8.375, 22.006], [7.034, 3.128, 23.11], [1.61, 2.862, 19.132], [0.128, 2.1, 18.083], [0.64, 8.376, 23.53], [4.446, 8.379, 22.005], [5.561, 10.129, 21.72], [9.457, 5.507, 19.879], [5.936, 5.516, 18.478], [1.214, 7.596, 17.085], [0.639, 1.378, 23.533], [8.281, 6.63, 21.523], [9.447, 8.879, 17.718], [6.424, 6.62, 16.701], [1.381, 5.515, 16.764], [3.08, 4.881, 23.482], [0.001, 7.203, 18.848], [0.31, 6.624, 21.72], [5.188, 9.026, 15.137], [3.974, 2.042, 17.273], [6.927, 9.146, 17.711], [8.371, 10.002, 19.23], [4.35, 6.818, 17.974], [0.312, 3.128, 21.72], [3.031, 10.127, 21.522], [0.714, 7.658, 13.89], [9.697, 4.876, 22.007], [4.084, 9.85, 17.792], [4.238, 5.002, 19.807], [2.796, 10.035, 19.393], [1.469, 5.741, 18.877], [8.331, 1.381, 23.481], [1.783, 10.126, 23.107], [8.231, 7.491, 16.777], [1.274, 3.572, 12.319], [4.175, 8.473, 19.962], [9.697, 1.378, 22.006], [5.889, 1.378, 23.535], [7.033, 6.628, 23.109], [7.549, 2.88, 19.517], [3.081, 8.378, 23.48], [3.039, 6.813, 19.504], [3.081, 1.379, 23.475], [9.412, 8.455, 20.038], [8.328, 4.879, 23.478], [4.446, 4.879, 22.006], [9.458, 1.202, 19.684], [8.332, 8.378, 23.482], [8.281, 10.129, 21.524], [3.822, 3.249, 15.759], [5.56, 3.128, 21.721], [3.032, 6.628, 21.523], [5.89, 8.38, 23.533], [0.487, 3.713, 16.743], [0.308, 10.127, 21.72], [3.16, 4.492, 17.168], [4.449, 1.378, 22.004], [7.035, 10.128, 23.111], [5.56, 6.63, 21.719], [6.756, 4.036, 14.544], [0.579, 9.548, 16.82], [4.044, 1.324, 19.803], [5.248, 0.916, 18.229], [8.12, 5.968, 20.034], [6.669, 3.76, 13.119], [5.276, 10.145, 14.531], [1.876, 5.835, 14.868], [1.868, 6.942, 14.077], [5.935, 3.506, 18.371], [9.742, 1.089, 16.551], [9.111, 4.222, 16.491], [5.061, 5.823, 12.787], [7.107, 4.905, 20.109], [6.882, 1.567, 12.926], [8.828, 3.23, 18.148], [7.6, 6.785, 18.961], [7.891, 4.364, 15.105]]}, "structure_after_r2SCAN": {"cell_angstrom": [10.5, 10.5, 29.0], "elements": "Si O Si O Si O Si Si O O O Si O Si O O O Si O O O O Si O Si O O O O Si O O O O O O Si Si Si Si Si O O O O O Si O O O O O O O O O Si O O O Si Si O O O Si O Si O O Si Si O O Hf Hf O O Hf O Hf O O O O Hf Hf O Hf O Hf O O Hf O O O O O Hf O Hf O O O O Hf O O O O Hf O O Hf O O Hf Hf O O Hf O Hf Hf O Hf O O O Hf O O O Hf O O O O O O Hf Hf O B Mg O Mg B O B O B O O Mg O O Mg O O O", "tags": "010100001111110111111101100110010010111010000111100000100001010011010010121221122121122112221112211121211111221211112211122212121221221222121222111111111111111111", "positions_angstrom": [[3.743, 9.258, 7.562], [4.846, 4.162, 10.996], [0.996, 9.025, 6.72], [3.498, 1.811, 11.096], [5.669, 6.847, 7.728], [3.729, 0.395, 7.775], [1.188, 6.043, 6.401], [9.689, 3.949, 6.169], [9.51, 9.231, 12.644], [4.405, 7.762, 11.136], [8.571, 8.395, 14.973], [6.524, 0.69, 10.22], [9.682, 9.658, 10.126], [1.696, 4.555, 10.946], [6.398, 7.084, 9.153], [-0.202, 2.388, 13.974], [2.309, 2.894, 14.56], [9.429, 1.322, 14.837], [0.245, 4.779, 10.278], [7.508, 10.337, 11.241], [10.31, 10.329, 14.872], [1.325, 0.699, 9.993], [3.985, 4.706, 6.522], [5.04, 1.123, 13.771], [1.288, 2.522, 13.373], [5.349, 4.508, 5.596], [6.988, 3.467, 7.43], [6.158, 1.919, 11.136], [5.302, 10.065, 9.93], [10.188, 5.199, 8.835], [9.614, 4.097, 7.796], [1.586, 1.087, 12.661], [8.946, 6.193, 9.119], [3.477, 3.138, 6.76], [2.472, 5.903, 11.407], [4.702, 2.614, 8.842], [5.875, 4.876, 11.976], [8.67, 9.238, 11.271], [4.015, 3.049, 10.22], [4.295, 1.884, 7.458], [9.875, 8.896, 14.157], [2.595, 9.152, 6.412], [4.532, 5.652, 7.772], [8.241, 4.316, 5.464], [0.747, 9.041, 8.331], [2.605, 3.802, 9.849], [3.632, 6.768, 12.14], [8.088, 7.77, 11.037], [2.799, 7.518, 13.329], [8.18, 1.117, 6.426], [0.695, 7.567, 6.053], [9.844, 1.242, 8.435], [0.072, 10.287, 6.232], [0.232, 5.026, 5.583], [3.023, 9.804, 11.354], [2.716, 5.594, 5.997], [6.854, 4.629, 6.278], [5.634, 1.477, 6.645], [7.288, 1.22, 8.836], [7.966, 1.196, 14.278], [9.772, 1.103, 6.784], [2.323, 0.742, 11.268], [5.046, 8.304, 7.225], [3.22, 8.6, 8.955], [7.115, 5.423, 11.088], [7.656, 6.573, 10.058], [6.85, 6.189, 6.788], [0.175, 10.422, 9.162], [0.929, 5.877, 8.012], [10.278, 2.436, 5.985], [4.038, 9.095, 10.311], [7.044, 1.832, 7.34], [9.263, 6.796, 17.207], [2.605, 3.931, 21.543], [2.972, 3.993, 19.058], [1.356, 7.423, 23.129], [5.459, 5.677, 23.553], [5.042, 4.348, 15.138], [4.861, 9.171, 17.076], [0.209, 5.674, 23.556], [1.356, 3.925, 23.129], [1.021, 1.015, 18.219], [7.854, 3.924, 21.544], [6.496, 1.753, 19.188], [1.232, 9.093, 19.593], [9.268, 9.173, 22.025], [6.606, 3.925, 23.13], [1.129, 3.607, 19.157], [-0.227, 2.774, 18.023], [0.212, 9.174, 23.55], [4.018, 9.177, 22.025], [5.133, 10.927, 21.74], [9.033, 6.282, 19.92], [5.55, 6.287, 18.483], [0.898, 8.282, 17.112], [0.211, 2.175, 23.552], [7.853, 7.428, 21.543], [9.118, 9.593, 17.737], [6.07, 7.365, 16.712], [0.975, 6.25, 16.87], [2.652, 5.678, 23.502], [-0.399, 7.97, 18.925], [-0.118, 7.422, 21.74], [4.529, 9.561, 15.11], [3.472, 2.953, 17.294], [6.606, 9.91, 17.617], [7.962, 10.762, 19.215], [3.997, 7.642, 18.015], [-0.116, 3.925, 21.739], [2.602, 10.924, 21.542], [0.597, 7.81, 14.272], [9.269, 5.673, 22.026], [3.799, 10.663, 17.82], [3.852, 5.8, 19.845], [2.477, 10.828, 19.412], [1.044, 6.488, 18.961], [7.903, 2.179, 23.501], [1.355, 10.924, 23.127], [7.882, 8.234, 16.794], [1.382, 3.694, 12.273], [3.778, 9.249, 19.989], [9.269, 2.176, 22.026], [5.46, 2.175, 23.555], [6.604, 7.426, 23.128], [7.167, 3.654, 19.502], [2.653, 9.175, 23.5], [2.646, 7.587, 19.511], [2.653, 2.177, 23.495], [8.993, 9.243, 20.064], [7.9, 5.676, 23.498], [4.018, 5.676, 22.026], [9.087, 1.898, 19.64], [7.904, 9.176, 23.502], [7.853, 10.927, 21.544], [3.226, 4.156, 15.741], [5.132, 3.926, 21.741], [2.603, 7.426, 21.543], [5.461, 9.178, 23.552], [0.111, 4.414, 16.689], [-0.12, 10.924, 21.74], [2.744, 5.325, 17.389], [4.021, 2.175, 22.024], [6.607, 10.926, 23.13], [5.132, 7.427, 21.738], [6.312, 4.412, 14.61], [0.295, 10.243, 16.868], [3.639, 2.123, 19.814], [4.83, 1.849, 18.168], [7.699, 6.754, 20.06], [6.423, 3.948, 13.229], [4.77, 10.593, 14.394], [2.003, 6.049, 15.029], [1.804, 7.125, 14.171], [5.59, 4.28, 18.354], [9.617, 1.632, 16.434], [8.718, 4.95, 16.52], [4.903, 5.948, 12.745], [6.701, 5.687, 20.12], [6.706, 1.879, 12.973], [8.473, 3.895, 18.13], [7.195, 7.584, 18.985], [7.381, 4.806, 15.253]]}, "run_times": ["melt and quench of 2 cells with the learned potential PET-MAD, 64 runs (162 atoms): 2,674 to 4,575 s each on 4 vCPUs (AMD EPYC, Intel Xeon).", "r²SCAN relaxation, 128 runs (162 atoms): 99 to 1,332 s each on 16 vCPUs (AMD EPYC, Intel Xeon).", "HSE06 single point, 4 runs (162 atoms): 365 to 832 s each on 16 vCPUs (AMD EPYC, Intel Xeon)."]}